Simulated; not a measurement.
{"formula": "FeAsO4", "space_group": "P3_121", "property": "magnetic ordering temperature, exchange couplings and magnons", "method": {"name": "r²SCAN+U (U = 2.5 eV on Fe) fit to collinear orders' energies, with a classical Monte Carlo", "program": "The DFT code and UppASD 6.0.2", "known_error": "On oxides and fluorides with a U it was mostly too low, and came within a quarter of the measured ordering temperature for 7 of 9 in our first test but only 1 of 11 in a second, where it gave 0.1 to 2 times the measured one, and it was far too high for a ferromagnetic iodide."}, "notes": ["The couplings are from the energies of collinear orders, with the relaxed crystal held. 14 runs were made, in cells of up to 36 atoms. The k-meshes have 24 to 50 points.", "The magnons are from linear spin-wave theory without anisotropy.", "The Curie–Weiss temperature is much rougher than an ordering temperature, and can have the wrong sign where couplings compete.", "A coupling's neighbours are the number of such pairs that an atom of its first site has, on average.", "With the same couplings, quantum spins S would have mean-field and Curie–Weiss temperatures (S + 1)/S times as large as these classical ones.", "With a U the couplings and magnons may still be too strong. Classical spins order too low, which can hide that in the temperature.", "The remaining notes are on the crystal's structure and ground state.", "In our tests on oxides, the gap in r²SCAN with a U missed measured ones by 0.5 eV on average, and was about as often too wide as too narrow.", "r²SCAN+U can choose the wrong magnetic order, or give one to a crystal that really has none."], "caution": "The crystal's structure or ground state is in some doubt; see the notes after the results.", "values": {"neel_temperature_K": 31, "mean_field_temperature_K": 46, "curie_weiss_temperature_K": -59, "model_keeps_the_order": true, "magnon_bandwidth_meV": 5.3, "fastest_magnon_speed_km_per_s": 3.1, "slowest_magnon_speed_km_per_s": 2.0, "mean_spins_with_what_they_induce_μB": {"Fe": 5.0}, "chief_couplings": [{"pair": "Fe–Fe", "distance_Å": 4.67, "neighbours": 4, "spins": "opposed", "J_meV": -0.74}, {"pair": "Fe–Fe", "distance_Å": 5.13, "neighbours": 4, "spins": "parallel", "J_meV": -0.39}, {"pair": "Fe–Fe", "distance_Å": 5.13, "neighbours": 2, "spins": "parallel", "J_meV": 0.02}, {"pair": "Fe–Fe", "distance_Å": 5.57, "neighbours": 2, "spins": "opposed", "J_meV": -1.55}, {"pair": "Fe–Fe", "distance_Å": 6.23, "neighbours": 2, "spins": "opposed", "J_meV": -3.8}, {"pair": "Fe–Fe", "distance_Å": 8.17, "neighbours": 4, "spins": "parallel", "J_meV": -0.04}]}, "structure": {"cell": {"a": 5.134, "c": 11.617}, "sites": [["Fe", "3a", 0.4507, 0, "1/3"], ["As", "3b", 0.4467, 0, "5/6"], ["O", "6c", 0.0874, 0.6801, 0.2803], ["O", "6c", 0.1102, 0.7113, 0.7939]], "relaxed_in": "r²SCAN+U (U = 2.5 eV on Fe)", "starting_structure": "a guess, made by putting other elements into another crystal's structure, and relaxing or resizing it with learned potentials"}, "ground_state": {"method": "r²SCAN+U", "program": "dft", "energy_above_hull_meV_per_atom": 27, "magnetic_order": "antiferromagnetic"}, "notes_on_the_results": {"notes": ["They are fitted to E = −Σ J e·e over pairs of unit vectors, so a positive J favours parallel spins. There are 7 couplings, out to 8.7 Å, which take in those of longer bonds. Of the couplings, 1 is too small to tell from none, and taken as none. The fit has no separate term for 3 bonds within that reach, the shortest at 7.58 Å, so their couplings are either missing or taken in by others. The fit misses the energies by 0.00 meV per spin, where those energies span 14 meV per spin.", "All of one atom's couplings add up to: Fe +12.0 meV. In such a sum each counts as positive where it favours this order. In the model, parallel spins lie 14 meV per spin above this order, with the structure held.", "In the model this order is stable against every small turn, so no spiral, canting or other order lies lower.", "The remaining notes are on the crystal's structure and ground state.", "The crystal lies 27 meV per atom above another structure of this formula, one from our own calculations in space group Pbcn.", "Another structure of this formula, a measured one (COD 1544550) in space group P2_1/c, lies 24 meV per atom below the crystal."]}, "run_times": {"this_property": ["r²SCAN+U single point, 12 runs (36 atoms, spin-polarised): from 10 s (25 k-points) to 28 s (24 k-points) on 16 vCPUs (AMD EPYC), summing to 3.4 min.", "r²SCAN+U single point, 2 runs (18 atoms, 50 k-points, spin-polarised): 17 to 36 s each on 4 vCPUs (AMD EPYC).", "UppASD, classical Heisenberg Monte Carlo temperature scan with the model's ground state and spin waves (6 spins and 54 couplings per cell, supercells of some thousands of spins): 28 s on 16 vCPUs (AMD EPYC).", "Together these used 66 vCPU-minutes."]}}